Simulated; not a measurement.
{"formula": "CaSe", "space_group": "Fm-3m", "property": "a structure, formation energy and energy above competing phases from up to four learned potentials", "method": {"name": "a look by learned potentials, starting from the crystal as relaxed in r²SCAN+rVV10", "program": "UPET 0.3.1; MACE 0.3.16; ASE 3.30", "run_in": "the learned potential PET-MAD", "as_run": ["Learned potentials relaxed the crystal again, with its symmetry kept, so the structure and all values here come from their relaxations and not from DFT's. They give no moments and no gap. This is PET-MAD's structure."], "in_general": "Up to four learned potentials, and not DFT, relax the crystal, its elements and its likeliest competing phases: PET-MAD 1.6 and PET-OMATPES, which learned r²SCAN, and PET-OMat and MACE-MPA-0, which learned PBE. The first that suits it gives the values. None has dispersion or tells magnetic orders apart. For nine in ten dense, nonmagnetic crystals, volume was within 1% of r²SCAN's, and energy above competing phases within 25 meV per atom. ASE relaxes each structure, and our own scripts compare their energies. A gas is taken as a solid, with a fixed correction to r²SCAN's gas in the potentials that learned that functional."}, "notes": ["potential | learned from | space group | volume (Å³ per atom) | formation energy (eV per atom) | height above the lowest mixture (meV per atom)", "Fixed settings of the potentials' relaxations of a crystal and its competing phases, unless a run says otherwise: BFGS moves the atoms and the cell together, in steps of up to 0.15 Å, until the forces are under 0.003 eV/Å or ten energies in a row lie within 0.04 meV per atom. It stops after 300 steps, or fewer in a cell of over 20 atoms, and has then settled only if its energy moved by under 2 meV per atom in the last fifth of those steps."], "structure": {"cell": {"a": 5.909}, "sites": [["Ca", "4a", 0, 0, 0], ["Se", "4b", 0.5, 0.5, 0.5]], "relaxed_in": "r²SCAN+rVV10", "starting_structure": "a measured one from the Crystallography Open Database"}, "values": {"volume_in_a_learned_potential_at_its_own_relaxed_structure_in_Å³_per_atom": 26.24, "formation_energy_in_a_learned_potential_at_its_own_relaxed_structures_in_eV_per_atom": -2.325, "energy_above_competing_phases_in_a_learned_potential_at_its_own_relaxed_structures_in_meV_per_atom": -394}, "notes_on_the_results": {"notes": ["Learned potentials relaxed the crystal again, with its symmetry kept, so the structure and all values here come from their relaxations and not from DFT's. They give no moments and no gap. This is PET-MAD's structure.", "Relaxed CaSe: space group Fm-3m, 2 atoms in the primitive cell, 26.24 Å³ per atom, 3.77 g/cm³", "{\"group\": \"Fm-3m\", \"cell\": {\"a\": 5.943}, \"sites\": [[\"Ca\", \"4a\", 0, 0, 0], [\"Se\", \"4b\", 0.5, 0.5, 0.5]]}", "Neighbours: Ca has 6 Se at 2.97 Å [CaSe₆ octahedron]. Se has 6 Ca at 2.97 Å.", "PET-MAD | r²SCAN | Fm-3m | 26.24 | −2.325 | −394", "PET-OMATPES | r²SCAN | Fm-3m | 26.24 | −2.317 | −387", "PET-OMat | PBE | Fm-3m | 26.55 | −2.023 | −347", "MACE-MPA-0 | PBE | Fm-3m | 26.65 | −2.037 | −357", "Each potential's energies are on its own scale. It relaxed the elements too, and the listed phases that were likeliest to compete: 3 compounds of other formulas. In PET-MAD the energy above these competing phases is −394 meV per atom, which is the height above the mixture.", "In PET-MAD, PET-OMATPES and PET-OMat, the lowest mixture is 79% Ca₆Se₅ (from Alexandria, space group C2/m) and 21% CaSe₂ (structure by analogy, space group Pa-3), by atoms. In MACE-MPA-0, it is 79% Ca₆Se₅ (from Alexandria, space group C2/m) and 21% CaSe₂ (structure by analogy, space group Fddd, relaxed from C2/c), by atoms.", "Relaxing the crystal took 2 steps in PET-MAD, 0 steps in PET-OMATPES (from PET-MAD's result), 2 steps in PET-OMat and 3 steps in MACE-MPA-0."]}, "run_times": {"this_calculation": ["The learned potentials MACE-MPA-0, PET-MAD, PET-OMat and PET-OMATPES, relaxation in each, 8 runs: from 17 s (2 atoms) to 37 s (1 atom) on 4 vCPUs (AMD EPYC), summing to 3.0 min."]}}